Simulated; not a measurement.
{"formula": "BiSiSe3", "space_group": "R-3", "property": "point defect", "of": {"defect": "O on Se's site"}, "method": {"name": "r²SCAN+rVV10 supercell at one k-point, searched from several starting structures in PBEsol, corrected for its size, and set against HSE06's band edges", "program": "VASP 6.6.1, with our DFT code for the band edges and the permittivity, and pydefect 0.10.1 for the correction"}, "notes": ["Charges from +2 to −2 were calculated, in a supercell of 50 atoms whose images lie 10.4 Å apart. There, at one mean-value k-point, away from Γ, VASP relaxed 17 defect structures with PBEsol, and then, with r²SCAN+rVV10, the best at each charge that the defect held. A relaxation stops, often at its first step in the second functional, once it is predicted to gain under 4 meV more in the first or 8 meV in the second, and that gain is counted. One that runs out of steps may have up to 50 meV left. The size correction (after Kumagai and Oba) uses a static permittivity of 7 to 29 by axis.", "O₂ is taken as no richer than at 1000 K and 1 bar, and all else is at 0 K.", "An electron that might trap itself beside it wasn't sought. Only the nearest neighbours are listed, so longer bonds may be left out.", "The remaining notes are on the crystal's structure and ground state.", "The ground state's two gaps alone don't show whether spin–orbit coupling has inverted the bands.", "Without spin–orbit coupling, the gap in r²SCAN+rVV10 of a compound of Pb, Bi or Po can be far wider than the real one, as it is in PbTe and Bi₂Te₃.", "With spin–orbit coupling a gap in r²SCAN+rVV10 is usually too narrow, unless the bands are inverted, so it needn't be nearer the real one than the gap without."], "caution": "Some of these results are doubtful; see the notes after them.", "values": {"host_band_gap_eV": 1.3, "stable_charges": [0, -2], "further_charges_may_be_stable": true, "transition_levels": [{"charges": "0/-2", "above_valence_band_eV": 0.92, "below_conduction_band_eV": 0.38}], "formation_energy_with_fermi_level_at_valence_band_top_eV": {"0": 2.0, "-2": 3.83}, "formation_energy_with_fermi_level_in_mid_gap_eV": 2.0, "growth_for_these_energies": {"favours_the_defect": "most", "chemical_potentials_from_elements_at_0_K_eV": {"O": -4.49, "Se": -0.73}, "in_equilibrium_with": ["elemental Bi", "solid Bi₂Se₃ from the Materials Project", "solid SiO₂ from the Materials Project"]}}, "structure": {"cell": {"a": 6.797, "c": 20.546}, "sites": [["Bi", "6c", 0, 0, 0.1671], ["Si", "6c", 0, 0, 0.4442], ["Se", "18f", 0.0018, 0.3207, 0.5908]], "relaxed_in": "r²SCAN+rVV10", "starting_structure": "a guess, made by putting other elements into another crystal's structure, and relaxing or resizing it with learned potentials"}, "ground_state": {"method": "r²SCAN+rVV10", "program": "our DFT code", "energy_above_hull_meV_per_atom": 0, "magnetic_order": "none"}, "notes_on_the_results": {"notes": ["Aligned by the mean electrostatic potential, HSE06's valence-band top lies 0.16 eV below r²SCAN+rVV10's, and its conduction-band bottom 0.10 eV above r²SCAN+rVV10's, whose gap is 1.04 eV with the supercell's settings. These values leave out spin–orbit coupling, which narrows the ground state's gap by 0.52 eV. Unless it is said below, a deep level stays put while those edges move, so its depth changes by that edge's shift.", "The level (0/−2) is where those two charges cross, but the charge −1 may be stable between them, since its hole might trap itself in so polar a crystal, and no distortion that would trap it was calculated. The charge of 0 may not be stable at all, since the state at a charge of −1 may lie lower.", "At a charge of 0, it has 1 Si at 1.65 Å, where Se had 1 Si at 2.29 Å, and lies 0.8 Å off the site. At a charge of −2, it has 1 Si at 1.61 Å, where Se had 1 Si at 2.29 Å, and lies 0.9 Å off the site, and one Bi atom has moved 0.8 Å towards the defect's site.", "These further numbers aren't settled. A state at a charge of −1 isn't counted, since a carrier might trap itself more deeply. If it is counted, then by r²SCAN+rVV10's own states, at +2, 0, −1 and −2, the metastable (−1/−2) lies 0.58 eV below the conduction-band bottom.", "With the Fermi level at the valence-band top, the formation energy is 4.52 eV at a charge of +2. By these runs that charge is never stable, and in a larger cell the defect may not keep it."], "on_the_method": {"known_error": "This sort of defect wasn't checked systematically, but donors' levels deeper than 0.1 eV were 0.4 eV from measured ones on average, and anion vacancies' 0.6 eV; formation energies were 0.5 eV off for Schottky and Frenkel pairs, nearly all in halides, and a like calculation of neutral oxygen vacancies was 0.8 eV off."}}, "run_times": {"this_property": ["Our DFT code, r²SCAN single point, 2 runs (10 atoms): 10 s (50 k-points) and 22 s (196 k-points) on 4 vCPUs (Intel Xeon).", "Our DFT code, r²SCAN single point with band energies, 2 runs (10 atoms, 50 k-points): 9 s (bands at 3 k-points) and 19 s (bands at 36 k-points) on 4 vCPUs.", "Our DFT code, HSE06 single point with band energies (10 atoms, 4×4×4 k-mesh, bands at 1 k-point): 2.0 min on 16 vCPUs (Intel Xeon).", "Our DFT code, r²SCAN single point with band energies (10 atoms, 81 k-points, bands at 4 k-points): 10 s on 4 vCPUs (Intel Xeon).", "Our DFT code, r²SCAN DFPT Γ-point phonons, permittivity and Born charges with their ground state (10 atoms, 98 k-points, further k-points of its own for the field's response): 97 s on 16 vCPUs (Intel Xeon).", "pydefect, finite-size charge corrections, 16 runs: 2 to 3 s each on 4 vCPUs (AMD EPYC), summing to 38 s.", "Its runs, timed or not, include those on the perfect crystal, and any on an element, but not those behind its hull of competing phases."]}}